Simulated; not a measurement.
{"formula": "KAsSe2", "space_group": "Cc", "property": "the gap and the moments in a hybrid functional", "method": {"name": "a hybrid functional, starting from the crystal as relaxed in r²SCAN+rVV10", "program": "dft", "settings": {"hybrid": "B3LYP"}, "run_in": "B3LYP", "as_run": ["The DFT code calculated the crystal as relaxed in r²SCAN+rVV10, with no atom moved, in B3LYP, which has 20% exact exchange at every range, with parameters fitted to molecules."], "in_general": "Bands and any moments are made self-consistent in the hybrid from the ground state's magnetic order, with atoms held and without spin–orbit coupling. The less a crystal screens, the more exact exchange it needs. In our tests against 125 nonmagnetic solids' measured gaps, HSE06 was mostly nearer where PBE0 gave under 5 eV, which averaged 0.5 too wide. PBE0 was nearer above. Beyond 6.5 eV both fell short. The DFT code gives the levels and the moments, and our own scripts find the band edges among them.", "caveats": ["It is sometimes given in P1, a subgroup of this structure's Cc."]}, "notes": ["The DFT code calculated the crystal as relaxed in r²SCAN+rVV10, with no atom moved, in B3LYP, which has 20% exact exchange at every range, with parameters fitted to molecules."], "values": {"band_gap_by_B3LYP_in_eV": 2.67}, "structure": {"cell": {"a": 7.72, "b": 10.449, "c": 12.673, "beta": 108.74}, "sites": [["K", "4a", 0, 0.028, 0], ["K", "4a", 0.0606, 0.2808, 0.7653], ["As", "4a", 0.014, 0.4275, 0.4419], ["As", "4a", 0.0683, 0.3412, 0.173], ["Se", "4a", 0.3057, 0.4881, 0.2085], ["Se", "4a", 0.3557, 0.2259, 0.004], ["Se", "4a", 0.3409, 0.0529, 0.7416], ["Se", "4a", 0.3773, 0.1285, 0.4764]], "relaxed_in": "r²SCAN+rVV10", "starting_structure": "a calculated one from the Materials Project"}, "notes_on_the_results": {"notes": ["Band gap (B3LYP): 2.67 eV, indirect, from a point near k = (0, 0.35, 0) to a point near k = (0.05, 1, −0.21). The least direct gap is 2.78 eV, at a point near k = (0.05, 1, −0.21). r²SCAN+rVV10's own gap is 1.77 eV, and its least direct gap is 1.87 eV. Here k is in the reciprocal axes of the conventional cell."]}, "run_times": {"this_calculation": ["B3LYP single point with band energies (16 atoms, 30 k-points, bands at 7 k-points): 46 s on 32 vCPUs (AMD EPYC)."]}}